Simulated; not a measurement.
{"formula": "Ca2Ir2Ge", "space_group": "C2/c", "property": "surface energy and work function", "of": {"face": "(0 0 1)", "termination": "half a plane of Ge, with Ca at 0.80 Å beneath it as cut"}, "method": {"name": "r²SCAN on a slab", "program": "dft", "known_error": "In our r²SCAN tests, work functions were 0.2 eV too low on average and up to 0.7 (37 faces of 16 crystals), and five elements' mean surface energies within 21% of measurement; compounds' are untested."}, "notes": ["The surface stress is rough: in our test on one face of a metal, it went from 0.8 to 1.9 N/m with the mesh and the thickness.", "The cut leaves half of one plane on each side, and a face that ends in a whole plane can have very different values.", "The slab is bare and stoichiometric. A learned potential (PET-OMat) chose its cut and starting positions, from which r²SCAN relaxed it. A reconstruction may have been missed, and no other thickness was tried.", "The values leave out spin–orbit coupling."], "values": {"surface_energy_J_per_m2": 1.28, "work_function_eV": 3.02, "tensile_surface_stress_averaged_over_directions_N_per_m": 1.9, "outer_atoms_move_out_from_slab_middle_A": {"Ge": -0.23}}, "structure": {"cell": {"a": 9.733, "b": 5.771, "c": 7.54, "beta": 101.5}, "sites": [["Ca", "8f", 0.1459, 0.1376, 0.1415], ["Ir", "8f", 0.1369, 0.3509, 0.5104], ["Ge", "4e", 0, 0.5815, 0.25]], "relaxed_in": "r²SCAN", "starting_structure": "a calculated one from the Open Quantum Materials Database", "slab": {"atoms": 40, "thickness_A": 14.8, "surface_cell": {"a": 5.77, "b": 9.73, "gamma": 90.0}}}, "ground_state": {"method": "r²SCAN", "program": "dft", "energy_above_hull_meV_per_atom": 0, "magnetic_order": "none"}, "notes_on_the_results": {"notes": ["The cut breaks 14.2 Ca–Ir (3.02 to 3.06 Å), 10.7 Ca–Ca (3.55 to 3.71 Å), 10.7 Ca–Ge (3.12 to 3.42 Å) and 7.1 Ir–Ge (2.48 to 2.52 Å) bonds per nm², besides 3.6 Ca–Ge (3.67 Å) contacts, for the two new faces together.", "Another cut of this face gives 1.33 J/m², as the mean of its two sides."]}, "run_times": {"this_property": ["The learned potential PET-OMat, first guess at the structure, which DFT may not use (10 atoms): 20 s on 4 vCPUs (Intel Xeon).", "The learned potential PET-OMat, screening and relaxations of candidate slabs, 3 runs (at most 112 atoms): from 30 s (1 face) to 2.9 min (15 faces) on 16 vCPUs (Intel Xeon), summing to 4.0 min.", "r²SCAN relaxation in a fixed cell, 4 runs (cell with vacuum): from 45 s (30 atoms, 35 k-points, 6 steps) to 81 s (40 atoms, 28 k-points, 7 steps) on 16 vCPUs (AMD EPYC), summing to 4.0 min.", "r²SCAN single point, 8 runs: from 16 s (10 atoms, 900 k-points) to 88 s (40 atoms, 60 k-points, cell with vacuum) on 16 vCPUs (AMD EPYC), summing to 6.5 min.", "Together these used 3.9 vCPU-hours.", "These runs were for 4 cuts of its faces together."]}}